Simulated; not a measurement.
{"formula": "MgCdO2", "space_group": "R-3m", "property": "Bader charges", "method": {"name": "r²SCAN, with Bader's analysis of the density", "program": "our DFT code", "known_error": "In our tests on over 100 crystals, our DFT code's and VASP's mean charges of an element differed by 0.01 e in the median, and by about 0.3 e at most, in perchlorates, where our DFT code's match a calculation with all the electrons."}, "notes": ["A Bader charge is not an oxidation state: in a salt it's usually smaller, and in an alloy it also counts how the atoms share the space.", "Our own script averages the atoms' charges, and gives any maximum of the density on a bond between two like atoms of a non-metal or metalloid to those atoms.", "The remaining notes are on the crystal's structure and ground state.", "The gap of an oxide of Zn, Cd, In or tetravalent Sn in r²SCAN is often half the real one."], "structure": {"cell": {"a": 3.139, "c": 15.717}, "sites": [["Mg", "3a", 0, 0, 0], ["Cd", "3b", 0, 0, 0.5], ["O", "6c", 0, 0, 0.2604]], "relaxed_in": "r²SCAN", "starting_structure": "a calculated one from the Open Quantum Materials Database"}, "values": {"mean_charges_e": {"Mg": 1.75, "Cd": 1.22, "O": -1.48}, "mean_basin_volumes_Å3": {"Mg": 4.7, "Cd": 13.3, "O": 13.3}}, "ground_state": {"method": "r²SCAN", "program": "our DFT code", "energy_above_hull_meV_per_atom": 59, "magnetic_order": "none"}, "run_times": {"this_property": ["Our DFT code, r²SCAN single point with Bader charges (4 atoms, 864 k-points): 3 s on 4 vCPUs (AMD EPYC)."]}}